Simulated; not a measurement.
{"formula": "C15H22N2", "space_group": "P2_1", "property": "refractive index and optical absorption", "method": {"name": "r²SCAN+rVV10 by independent particles, moved to HSE06's gap, without excitons, local fields, phonons or spin–orbit coupling", "program": "dft", "known_error": "In our tests on three crystals of molecules or rare-gas atoms the refractive index was 6 to 9% too high, partly because their relaxed cells are denser than the measured ones."}, "notes": ["The onsets rest on HSE06's gap, which is too narrow in such crystals, and leave out excitons, which lower a real edge and so take back much of that error, or reverse it. In our two tests, that gap lay 0.3 and 0.4 eV above the measured edge of absorption.", "Coordinates of k are in the reciprocal axes of the conventional cell.", "The remaining notes are on the crystal's structure and ground state.", "In a crystal of molecules, the gap in r²SCAN+rVV10 was typically 35 to 45% narrower than by G₀W₀ in our tests."], "structure": {"cell": {"a": 8.461, "b": 7.996, "c": 9.73, "beta": 94.58}, "sites": [["C", "2a", 0.0402, 0, 0.2319], ["C", "2a", 0.0763, 0.6276, 0.7868], ["C", "2a", 0.0857, 0.9389, 0.3642], ["C", "2a", 0.1121, 0.9368, 0.118], ["C", "2a", 0.1944, 0.4348, 0.3745], ["C", "2a", 0.2012, 0.8164, 0.3811], ["C", "2a", 0.227, 0.8142, 0.137], ["C", "2a", 0.248, 0.421, 0.128], ["C", "2a", 0.2744, 0.7518, 0.2685], ["C", "2a", 0.3163, 0.1031, 0.6498], ["C", "2a", 0.3245, 0.4536, 0.2742], ["C", "2a", 0.4117, 0.1128, 0.8992], ["C", "2a", 0.4277, 0.3632, 0.7494], ["C", "2a", 0.4462, 0.1721, 0.7545], ["C", "2a", 0.4464, 0.3166, 0.3114], ["H", "2a", 0.0321, -0.0106, 0.4527], ["H", "2a", 0.0779, 0.9828, 0.0153], ["H", "2a", 0.0914, 0.5128, 0.3452], ["H", "2a", 0.1542, 0.3051, 0.3738], ["H", "2a", 0.1518, 0.509, 0.1023], ["H", "2a", 0.2043, 0.1665, 0.6646], ["H", "2a", 0.1975, 0.2952, 0.1227], ["H", "2a", 0.2403, 0.4664, 0.4793], ["H", "2a", 0.2382, 0.7704, 0.4833], ["H", "2a", 0.2799, 0.7662, 0.0476], ["H", "2a", 0.293, 0.1547, 0.9197], ["H", "2a", 0.296, 0.9701, 0.6623], ["H", "2a", 0.3045, 0.3936, 0.7634], ["H", "2a", 0.3328, 0.4306, 0.0498], ["H", "2a", 0.3471, 0.1273, 0.5449], ["H", "2a", 0.3845, 0.1966, 0.3042], ["H", "2a", 0.4126, 0.977, 0.9076], ["H", "2a", 0.4563, 0.4133, 0.6499], ["H", "2a", 0.4588, 0.8105, 0.7577], ["H", "2a", 0.4946, 0.1646, 0.9799], ["H", "2a", 0.4986, 0.3305, 0.417], ["H", "2a", 0.501, 0.4278, 0.8299], ["N", "2a", 0.1706, 0.7322, 0.8028], ["N", "2a", 0.3933, 0.6267, 0.2913]], "relaxed_in": "r²SCAN+rVV10", "starting_structure": "a measured one from the Crystallography Open Database"}, "values": {"refractive_index_at_long_wavelengths": 1.68, "electronic_permittivity": 2.83, "refractive_index_at_589_nm": 1.72, "refractive_index_at_589_nm_by_polarisation": {"along c": 1.69, "perpendicular to the bc plane": 1.73, "along b": 1.73}, "birefringence_at_long_wavelengths": 0.036, "birefringence_at_589_nm": 0.047, "abbe_number": 25, "onset_of_direct_absorption_at_1_per_μm_eV": 3.66, "onset_above_band_gap_eV": 0.02, "onset_of_direct_absorption_at_10_per_μm_eV": 3.74, "direct_absorption_at_589_nm_per_μm": 0, "efficiency_of_an_ideal_solar_cell_0.5_μm_thick_by_direct_absorption_percent": 0.6}, "ground_state": {"method": "r²SCAN+rVV10", "program": "dft", "energy_above_hull_meV_per_atom": 140, "magnetic_order": "none"}, "notes_on_the_results": {"notes": ["Every transition is moved up by 1.02 eV, which makes the least direct gap 3.66 eV, as in HSE06. The band gap in HSE06 is 3.64 eV, and without phonons nothing is absorbed between the two.", "The transition across r²SCAN+rVV10's least direct gap, at the zone-boundary point k = (0.5, 0, 0), is weak: its Kane energy 2|p|²/m is 0.09 eV, as a mean over polarisations. The first transition at that point whose mean Kane energy is 1 eV or more lies 1.66 eV higher. But absorption is strong just above that gap, so the transition across the least direct gap doesn't describe the edge.", "The polarisations' onsets lie close together: their spread, from where one reaches 1 per μm to where all do, is 0.02 eV.", "Up to 11 eV, the mean ε₂, smoothed by 0.1 eV, has 5 peaks, of which the lowest in energy and the most prominent are 1.0 at 3.8 eV, 5.3 at 5.4 eV, 2.6 at 6.4 eV and 1.8 at 9.3 eV.", "The remaining notes are on the crystal's structure and ground state.", "Its volume ends 6% smaller than in the measured structure from which it began. The calculation leaves out thermal and zero-point expansion."]}, "run_times": {"this_property": ["HSE06 single point with band energies (78 atoms, 3×3×3 k-mesh, bands at 8 k-points): 99 s on 32 vCPUs (Intel Xeon).", "r²SCAN+rVV10 single point with independent-particle optics (78 atoms, 36 k-points, 18-point k-mesh for the optics, 263 bands, k·p interpolation between the k-points): 1.7 min on 16 vCPUs (Intel Xeon).", "r²SCAN+rVV10 single point with independent-particle optics (78 atoms, 36 k-points, 1 k-point for the optics, 104 empty bands): 71 s on 16 vCPUs (Intel Xeon).", "Together these used 99 vCPU-minutes."]}}